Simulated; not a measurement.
{"formula": "TeS", "space_group": "P1", "property": "quasiparticle band gap", "method": {"name": "G₀W₀ from r²SCAN, without phonons or spin–orbit coupling, but for the values that name the coupling", "program": "dft", "known_error": "In our tests on 16 semiconductors with heavy atoms, none an oxide, G₀W₀ from r²SCAN missed the measured band gap by 0.2 eV on average without spin–orbit coupling, and by 0.13 with it."}, "notes": ["For the gap with spin–orbit coupling, each band edge is moved as the coupling moves it in r²SCAN.", "The DFT code gives the quasiparticle levels, and our own scripts extrapolate them in plane waves and k-points and interpolate them onto a denser mesh of k-points.", "Coordinates of k are in the reciprocal axes of the conventional cell."], "values": {"band_gap_eV": 1.5, "gap_type": "indirect", "valence_top_at": "near k = (−0.4, 0.14, 0.09)", "conduction_bottom_at": "Γ", "least_direct_gap_eV": 1.8, "least_direct_gap_at": "near k = (0.35, 0.66, 0.02)", "numerical_error_eV": 0.06, "quasiparticle_weight_at_valence_top": 0.74, "quasiparticle_weight_at_conduction_bottom": 0.76, "gap_between_the_same_states_in_r²SCAN_eV": 1.04, "gap_between_the_same_states_with_bare_exchange_eV": 5.9, "band_gap_with_spin_orbit_eV": 1.37, "valence_top_with_spin_orbit_at": "near k = (−0.38, 0.15, 0.14)", "conduction_bottom_with_spin_orbit_at": "near k = (0.02, 0.01, −0.11)", "least_direct_gap_with_spin_orbit_eV": 1.72}, "structure": {"cell": {"a": 4.274, "b": 4.384, "c": 10.332, "alpha": 89.4, "beta": 89.12, "gamma": 62.41}, "sites": [["Te", "1a", 0, 0, 0], ["Te", "1a", 0.0013, 1.0016, 0.524], ["Te", "1a", 0.7335, 0.7283, 0.3352], ["S", "1a", 0.5356, 0.1928, 0.1678], ["S", "1a", 0.5262, 0.2045, 0.6948], ["S", "1a", 0.725, 0.8136, 0.8319]], "relaxed_in": "r²SCAN+rVV10", "starting_structure": "a guess, made by putting other elements into another crystal's structure, and relaxing or resizing it with learned potentials"}, "ground_state": {"method": "r²SCAN+rVV10", "program": "dft", "energy_above_hull_meV_per_atom": 38, "band_gap_eV": 1.01, "band_gap_with_spin_orbit_eV": 0.88, "magnetic_order": "none"}, "notes_on_the_results": {"notes": ["G₀W₀ starts from r²SCAN without rVV10, whose gap on this structure is 1.04 eV.", "On 96 k-points, with the screening and the empty bands cut off at 100 eV, G₀W₀'s gap is an unconverged 1.37 eV. Extrapolating the mesh, from 32 and 96 points, changes that by +0.01 eV. Extrapolating the basis, by runs with harder PAW files and cutoffs of up to 260 eV on a coarser mesh, and by a remainder that is fitted to higher cutoffs in small cells, changes it by +0.12 eV. An edge lies between the mesh's points, where the correction is interpolated. The numerical error is about ±0.06 eV, mostly from the basis."]}, "run_times": {"this_property": ["G₀W₀@r²SCAN quasiparticle energies with their ground state, 5 runs (6 atoms): from 6 s (4 k-points, 423 bands, 100 eV screening cutoff) to 66 s (4 k-points, 1,666 bands, 260 eV screening cutoff) on 4 vCPUs (Intel Xeon), summing to 2.8 min.", "G₀W₀@r²SCAN quasiparticle energies with their ground state (6 atoms, 96 k-points, 423 bands, 100 eV screening cutoff): 2.4 min on 60 vCPUs (Intel Xeon).", "r²SCAN+rVV10 single point with band energies, 2 runs (6 atoms, 50 k-points): 10 s (bands at 4 k-points) and 12 s (bands at 51 k-points) on 4 vCPUs (Intel Xeon).", "r²SCAN single point, 2 runs (6 atoms): 5 s (50 k-points) and 14 s (252 k-points) on 4 vCPUs (AMD EPYC).", "r²SCAN single point with band energies, 5 runs (6 atoms, 50 k-points): from 7 s (bands at 15 k-points) to 16 s (bands at 171 k-points) on 4 vCPUs (AMD EPYC), summing to 46 s.", "r²SCAN+SOC single point with band energies (6 atoms, 50 k-points, with a search for the band edges over many further k-points): 10 s on 16 vCPUs (Intel Xeon).", "r²SCAN single point with band energies (6 atoms, 50 k-points, bands at 4 k-points): 5 s on 4 vCPUs (Intel Xeon).", "Together these used 2.8 vCPU-hours."]}}